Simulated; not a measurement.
{"series": "Core levels of the products of the adsorption of the compounds MH4 on bare GaN(10-10)", "what_changes": "the central atom M", "about": "These values are gathered from the members' own records, and the series may have further members that aren't given here. A pair of members is compared in the methods that have both. The methods disagree on it if two put it in opposite orders, each by more than any stated margin, and it's otherwise too close to tell if one is within that margin. Signs are counted likewise. A percentage is null where the mean size is within the margin. Agreement between methods doesn't show that they're right.", "quantities": [{"quantity": "shift of the named atom's line from the free molecule's, in eV", "methods_and_checks": ["Plane-wave PAW DFT in VASP 6.6.1, as the difference of total energies with and without a core hole, corrected on a surface for the hole's periodic images. Each functional takes the same structure, which r²SCAN+rVV10 in our DFT code relaxed, mostly from a learned potential's proposal. Each element's binding energies are tied to one measured line, so the functionals' agreement on their size shows little, and it's their changes between members that test them. The runs have a frozen core, and on our test molecules r²SCAN's 2p shifts of Al, Si, P and S were on average 6 to 7% larger than all-electron PySCF's, by up to 0.6 eV, and some metals' were off by as large a share or more. A small shift whose initial- and final-state parts nearly cancel can be off by a larger one. A member with unlike atoms of an element gives the sort that its note names. Unless the quantity names an element, that atom can be of another element from one member to the next, as the one that binds comes first. Outside metals each face has its own zero, its vacuum level, so a change of binding energy between faces includes that of their potentials, and spectra wouldn't show it as it stands. Members can differ in their site and coverage, and their own records have the known errors."], "members": [{"member": "SiH4", "note": "2p3/2 of Si in SiH3, bonded to 3 H, and to N of the surface; counted from free SiH4's Si bonded to 4 H; its sort is unchecked against measurements", "r²SCAN": -0.93, "HSE06": -0.9, "PBEsol": -0.99}, {"member": "GeH4", "note": "3d5/2 of Ge in GeH3, bonded to 3 H, and to N of the surface; counted from free GeH4's Ge bonded to 4 H; its sort is unchecked against measurements", "r²SCAN": -0.82, "HSE06": -0.78, "PBEsol": -0.87}], "agreement": {"margin": 0.1, "all methods": {"on_each_member's_sign": {"agree": 2, "disagree": 0}, "on_each_pair's_order": {"agree": 1, "disagree": 0}}, "HSE06 against r²SCAN": {"on_each_member's_sign": {"agree": 2, "disagree": 0}, "on_each_pair's_order": {"agree": 1, "disagree": 0}, "mean_difference": 0.035, "mean_absolute_difference_as_percent_of_the_mean_size": 4.0, "mean_absolute_difference_in_changes_between_members_as_percent_of_their_mean_size": 9.1}, "PBEsol against r²SCAN": {"on_each_member's_sign": {"agree": 2, "disagree": 0}, "on_each_pair's_order": {"agree": 1, "disagree": 0}, "mean_difference": -0.055, "mean_absolute_difference_as_percent_of_the_mean_size": 6.3, "mean_absolute_difference_in_changes_between_members_as_percent_of_their_mean_size": 9.1}}}, {"quantity": "shift from the substrate's own line, of a surface atom that the species has changed, in eV", "methods_and_checks": ["Plane-wave PAW DFT in VASP 6.6.1, as the difference of total energies with and without a core hole, corrected on a surface for the hole's periodic images. Each functional takes the same structure, which r²SCAN+rVV10 in our DFT code relaxed, mostly from a learned potential's proposal. Each element's binding energies are tied to one measured line, so the functionals' agreement on their size shows little, and it's their changes between members that test them. The runs have a frozen core, and on our test molecules r²SCAN's 2p shifts of Al, Si, P and S were on average 6 to 7% larger than all-electron PySCF's, by up to 0.6 eV, and some metals' were off by as large a share or more. A small shift whose initial- and final-state parts nearly cancel can be off by a larger one. A member with unlike atoms of an element gives the sort that its note names. Unless the quantity names an element, that atom can be of another element from one member to the next, as the one that binds comes first. Outside metals each face has its own zero, its vacuum level, so a change of binding energy between faces includes that of their potentials, and spectra wouldn't show it as it stands. Members can differ in their site and coverage, and their own records have the known errors."], "members": [{"member": "SiH4", "note": "1s of surface N bonded to 3 Ga, and to Si of the species; its sort is unchecked against measurements", "r²SCAN": 0.62, "HSE06": 0.63, "PBEsol": 0.55}, {"member": "GeH4", "note": "1s of surface N bonded to 3 Ga, and to Ge of the species; its sort is unchecked against measurements", "r²SCAN": 0.58, "HSE06": 0.59, "PBEsol": 0.53}], "agreement": {"margin": 0.1, "all methods": {"on_each_member's_sign": {"agree": 2, "disagree": 0}, "on_each_pair's_order": {"agree": 0, "disagree": 0, "too_close_to_tell": 1}}, "HSE06 against r²SCAN": {"on_each_member's_sign": {"agree": 2, "disagree": 0}, "on_each_pair's_order": {"agree": 0, "disagree": 0, "too_close_to_tell": 1}, "mean_difference": 0.01, "mean_absolute_difference_as_percent_of_the_mean_size": 1.7, "mean_absolute_difference_in_changes_between_members_as_percent_of_their_mean_size": null}, "PBEsol against r²SCAN": {"on_each_member's_sign": {"agree": 2, "disagree": 0}, "on_each_pair's_order": {"agree": 0, "disagree": 0, "too_close_to_tell": 1}, "mean_difference": -0.06, "mean_absolute_difference_as_percent_of_the_mean_size": 10.0, "mean_absolute_difference_in_changes_between_members_as_percent_of_their_mean_size": null}}}]}